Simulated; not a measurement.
{"fragment": "Al(CH3)2", "formula": "AlC2H6", "covered_by": "Ta*, 25 in the cell, or 17.9 a nm²", "face": "Al₃Ta(110)", "about": "Part of a network of reactions for the thermal atomic layer deposition of Al3Ta on itself. The slab was cut from the crystal at rev-vdW-DF2's lattice (a = 3.846, c = 8.550 Å), and is 8.1 Å thick, with its lowest 57% of atoms held and Al outermost. In rev-vdW-DF2 it had the lowest surface energy of 23 endings of 9 low-index faces that aren't polar, each in its smallest cell, at chemical potentials midway between those of the film's equilibria with its two neighbouring solids. In rev-vdW-DF2's tests of this slab with Cl, CO and an adatom, a finer k-mesh than the energies' moved an energy of adsorption by up to 0.01 eV (0.7%), a wider cell (where the site was the same) by 0.01 eV (0.6%), and more held layers by 0.04 eV (2.3%), where the percentages are of those energies' mean size.", "method": "Plane-wave PAW DFT in our DFT code. rev-vdW-DF2 made the structures and vibrations, from starts that learned potentials proposed, and r²SCAN+rVV10, optB88-vdW and RPBE are single points on those structures. optB88-vdW is close kin to rev-vdW-DF2, so their agreement shows little. RPBE has no dispersion, so it binds large fragments too weakly, to the slab and to each other. A star marks what is adsorbed. Energies are electronic, with no zero-point energy unless they say so. PET-MAD ran with D3 dispersion. The slab is Al66Ta18, with its lowest 48 atoms held, in a cell of 1.40 nm² by 27.5 Å, with a dipole correction. Its k-mesh is 2×2 shifted for structures and 3×3 for energies, which are extrapolated from a Gaussian smearing of 0.2 eV. Each energy had a search for lower electronic states. rev-vdW-DF2's also tested for a magnet, and the other methods have spin only where it found one. In a bond or a structure the slab's atoms are marked (s) and the layer's (l), and z is from the slab's highest atom under the layer alone. Atoms count as bonded within 1.22 times the sum of their covalent radii plus 0.1 Å, and hollows of different stacking aren't told apart. Wavenumbers are with the slab held still, so by the reduced mass the stretch of a bond to one of its atoms is too low, by up to about half where that atom is much the lighter. The layer is held still too, so the stretch of a heavy atom's bond to one of its light atoms can be several times too low. The layer serves as the surface. Its atoms stay near their places in the lowest arrangement found in which all touch the slab, and none of the slab's moves by over about 1.8 Å. Each energy is taken against that layer alone. Whatever the equation names is added to the whole layer. Whether such a layer would form, or last at a process's temperature, isn't tested here.", "the_layer_alone_in_rev-vdW-DF2": {"copies_by_their_bonds": {"Ta to 1 Al": 11, "Ta to 4 Al and 1 Ta": 6, "Ta to 5 Al": 6, "Ta to 2 Al": 2}, "contacts_of_bonding_length_between_copies": {"Ta–Ta": 77}, "it_rebuilds_the_face": "It moves atoms of the slab by up to about 1.1 Å."}, "known_errors": ["Against 9 binding energies of H, O and small molecules on Ru, Rh and Ir, derived from measurements, the mean absolute error was 0.33 eV (29% of the mean size) in rev-vdW-DF2, 0.49 (43%) in r²SCAN+rVV10, 0.33 (29%) in optB88-vdW and 0.29 (25%) in RPBE. In rev-vdW-DF2, all of them were too strong. RPBE's error is mostly that of NH₃ and two alkanes, which it binds too weakly or not at all. In rev-vdW-DF2, 7 differences between them of over 0.2 eV (0.61 on average) were 25% off, and 100% had the right sign. So rev-vdW-DF2 missed our pass mark (0.2 eV and 25%, with differences under 50% off and 85% right in sign). Trends between faces are barely tested. No measured case had a halogen, a precursor or a large ligand, or was on Mo or a compound.", "In all 26 whole reactions that were checked against tabulated enthalpies (of metal halides, carbonyls and RuO₄), all four methods put the way from the gaseous precursor to the film too far uphill, by a mean 1.6 to 1.9 eV a molecule (47% to 57% of the mean size). Their spread doesn't show this error, and how it's shared among the steps is unknown.", "That check is of clean faces. Among spectators only two values were checked, water's binding among O on Ru and CO's barrier to burning among O on Rh (with 0.44 of a layer, against the measured 0.5), and the mean absolute error was 0.18 eV (20% of the mean size) in rev-vdW-DF2, 0.33 (37%) in r²SCAN+rVV10, 0.18 (21%) in optB88-vdW and 0.27 (30%) in RPBE. These are too few for a pass.", "A lower arrangement may exist. A fragment that is no step's reactant has seldom had such a start.", "Of 161 random states and tops on covered faces, a search twice as long from another seed found one lower by over 0.1 eV for 29 (18%), by 1.12 eV at most, and only a higher one for 25. It found one for 1 of the 2 that had none.", "In 14 random cases with no spin in the narrower cells, VASP's r²SCAN+rVV10 gave the saddles' heights over their two ends within 0.008 eV of this program's on average (1.0% of their mean size), and 0.04 eV at worst."], "search": "The learned potential PET-MAD relaxed 112 starts, and then 64 changes to the lowest. Another learned potential relaxed the lowest again, with more starts. DFT relaxed 5 of the proposed structures.", "reaction": "Al(solid) + 2 CH4(g) → Al(CH3)2* + H2(g)", "its_energy_eV": {"covered": {"rev-vdW-DF2": -1.29, "r²SCAN+rVV10": -1.75, "optB88-vdW": -1.23, "RPBE": -0.27, "range": "1.48 eV, 130% of their mean size (0.52 eV without RPBE)", "signs": "agree"}, "clean": {"rev-vdW-DF2": 0.68, "r²SCAN+rVV10": 0.72, "optB88-vdW": 0.55, "RPBE": 1.28}}, "rise_from_the_clean_face_eV": {"rev-vdW-DF2": -1.96, "r²SCAN+rVV10": -2.47, "optB88-vdW": -1.78, "RPBE": -1.55, "range": "0.92 eV, 47% of their mean size (0.69 eV without RPBE)", "signs": "agree"}, "in_rev-vdW-DF2": {"bonded": "Al to 6 Ta; C to 2 Ta (×2); H to 1 Ta (×2)", "bonded_on_the_clean_face": "Al to 4 Al and 1 Ta", "bonds_to_the_slab_Å": {"Al1–Ta(l)": [2.63, 2.71, 2.76, 2.93, 2.96, 2.99], "C2–Ta(l)": [2.53, 2.57], "H3–Ta(l)": [2.19], "C6–Ta(l)": [2.53, 2.55], "H8–Ta(l)": [2.2]}, "own_bonds_Å": {"Al1–C2": 2.14, "C2–H3": 1.14, "C2–H4": 1.11, "C2–H5": 1.12, "Al1–C6": 2.15, "C6–H7": 1.12, "C6–H8": 1.14, "C6–H9": 1.11}, "bader_charge_e": -0.49, "bader_charges_e": {"Al1": 1.11, "C2": -0.8, "H3": -0.04, "H4": 0.03, "H5": 0.01, "C6": -0.8, "H7": -0.01, "H8": -0.04, "H9": 0.04}, "work_function_eV": {"the_layer_alone": 4.11, "with_it": 3.73}, "wavenumbers_cm-1": "152 162 187 195 237 252 275 343 364 402 430 490 559 632 653 1224 1230 1288 1305 1395 1409 2545 2573 2709 2735 2924 2928", "structure_Å": "Al1 0.00 0.00 2.81; C2 0.39 1.82 3.88; H3 1.39 2.35 3.97; H4 0.34 1.26 4.83; H5 -0.38 2.62 4.03; C6 0.53 -1.72 3.98; H7 -0.15 -2.59 4.21; H8 1.59 -2.14 4.07; H9 0.47 -1.12 4.91; Ta(l) 0.71 -0.05 0.28; Ta(l) -1.21 2.26 1.91; Ta(l) 1.92 -2.06 1.90; Ta(l) -2.04 -0.26 0.65; Ta(l) -0.86 -2.49 1.99; Ta(l) 1.91 2.01 1.87"}, "run_times": ["a search for a fragment's layers with the learned potential PET-MAD (114 atoms): 4,065 s on 16 vCPUs (AMD EPYC).", "anneals by molecular dynamics, and relaxations with a learned potential, and not DFT (109 atoms): 120 s on one shared H100.", "relaxations with a learned potential, and not DFT, 2 runs (109 to 118 atoms): 1 to 22 s each on one shared H100.", "rev-vdW-DF2 relaxation of a slab in our DFT code, 7 runs (109 to 118 atoms): 191 to 945 s each on 16 vCPUs (AMD EPYC, Intel Xeon).", "rev-vdW-DF2 single point on a slab in our DFT code, with a search for lower electronic states, 4 runs (109 to 118 atoms): 120 to 789 s each on 16 vCPUs (AMD EPYC, Intel Xeon).", "a search for a fragment's poses with the learned potential PET-MAD (118 atoms): 696 s on 16 vCPUs (AMD EPYC).", "r²SCAN+rVV10 single point on a slab in our DFT code, with a search for lower electronic states, 2 runs (109 to 118 atoms): 425 to 569 s each on 16 vCPUs (AMD EPYC, Intel Xeon).", "optB88-vdW single point on a slab in our DFT code, with a search for lower electronic states, 2 runs (109 to 118 atoms): 207 to 404 s each on 16 vCPUs (Intel Xeon).", "RPBE single point on a slab in our DFT code, with a search for lower electronic states, 2 runs (109 to 118 atoms): 118 to 157 s each on 16 vCPUs (AMD EPYC, Intel Xeon).", "rev-vdW-DF2 force constants of an adsorbate by finite differences in our DFT code, 2 runs (118 atoms): 1,357 to 1,488 s each on 16 vCPUs (Intel Xeon)."]}